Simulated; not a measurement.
{"formula": "ZrMn6Ge6", "space_group": "P6/mmm", "property": "surface energy and work function", "of": {"face": "(0 0 0 1)", "terminations": ["2 Ge, with Ge at 1.31 Å beneath it as cut", "Ge, with 3 Mn at 0.73 Å beneath it as cut"]}, "method": {"name": "r²SCAN on a slab", "program": "dft", "known_error": "In our r²SCAN tests on four faces of Fe and Ni, work functions were 0.25 to 1.0 eV too low, and Fe's mean surface energy matched measurement; other magnets' are untested."}, "notes": ["The slab was started in the crystal's magnetic order, and no other was tried at the face.", "The surface stress is rough: in our test on one face of a metal, it went from 0.8 to 1.9 N/m with the mesh and the thickness.", "The moments are sizes, for each element's outermost atoms, however deep those lie. Each is within a sphere whose radius is about 0.4 of its atom's shortest bond, so a change in that bond at the face changes the value by that alone.", "The cut breaks 26.6 Mn–Ge (2.51 Å) and 4.4 Ge–Ge (2.62 Å) bonds per nm², for the two new faces together.", "The slab's two sides differ, so its energy and stress are their means, and any pair of numbers is in the order of the terminations.", "The slab is bare and stoichiometric. A learned potential (PET-OMat) chose its cut and starting positions, from which r²SCAN relaxed it, with its middle held. A reconstruction may have been missed, and no other thickness was tried.", "The remaining notes are on the crystal's structure and ground state.", "r²SCAN can give a metal moments that are too large, or that the real one lacks, and can choose the wrong order."], "structure": {"cell": {"a": 5.104, "c": 8.147}, "sites": [["Zr", "1a", 0, 0, 0], ["Mn", "6i", 0.5, 0, 0.2499], ["Ge", "2c", "1/3", "2/3", 0], ["Ge", "2d", "1/3", "2/3", 0.5], ["Ge", "2e", 0, 0, 0.3393]], "relaxed_in": "r²SCAN", "starting_structure": "a measured one from the Crystallography Open Database", "slab": {"atoms": 26, "thickness_A": 16.3, "surface_cell": {"a": 5.1, "b": 5.1, "gamma": 120.0}}}, "values": {"mean_surface_energy_J_per_m2": 1.54, "work_function_eV": [5.07, 4.65], "mean_tensile_surface_stress_averaged_over_directions_N_per_m": 1.3, "outer_atoms_move_out_from_slab_middle_A": [{"Ge": 0.13}, {"Ge": 0.02}], "moment_within_spheres_of_topmost_atoms_μB": [{"Mn": 2.55}, {"Mn": 3.15}], "their_moment_within_spheres_in_the_crystal_μB": [{"Mn": 2.44}, {"Mn": 2.44}]}, "ground_state": {"method": "r²SCAN", "program": "dft", "energy_above_hull_meV_per_atom": 4, "magnetic_order": "antiferromagnetic"}, "notes_on_the_results": {"notes": ["Another cut of this face gives 1.62 J/m²."]}, "run_times": {"this_property": ["The learned potential PET-OMat, first guess at the structure, which DFT may not use (26 atoms): 10 s on 4 vCPUs (Intel Xeon).", "The learned potential PET-OMat, screening and relaxations of candidate slabs, 3 runs (at most 96 atoms): from 55 s (1 face) to 2.2 min (5 faces) on 16 vCPUs (AMD EPYC), summing to 4.5 min.", "r²SCAN relaxation in a fixed cell, 4 runs (spin-polarised, cell with vacuum): from 35 s (26 atoms, 64 k-points, 4 steps) to 4.7 min (78 atoms, 16 k-points, 6 steps) on 16 vCPUs (AMD EPYC), summing to 11 min.", "r²SCAN single point, 8 runs (spin-polarised): from 40 s (26 atoms, 484 k-points) to 4.1 min (78 atoms, 44 k-points, cell with vacuum) on 16 vCPUs (AMD EPYC), summing to 21 min.", "Together these used 9.8 vCPU-hours.", "These runs were for 4 cuts of its faces together."]}}